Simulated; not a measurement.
{"formula": "SrLaPS", "space_group": "R3m", "property": "relaxed structure and formation energy", "method": {"name": "r²SCAN+rVV10", "program": "dft", "known_error": "On compounds with a large volume per atom in our tests, it missed measured formation enthalpies by 0.06 eV per atom and volumes by 1.7% on average. Its competing phases and elements may have used any of our builds. Put on one zero, their energies agreed within 0.13 meV per atom in nine of ten, but about one magnetic run in fifty ended in another state."}, "notes": ["A learned potential took the relaxation's first steps, and DFT finished it. No distortion of lower symmetry was looked for, except any that an order of spins or orbitals brings, so the crystal may be unstable against one.", "The hull is built from a list of measured and predicted phases of these elements, in the same method. Most of those were relaxed by a learned potential and then loosely by DFT, which in a few left the potential's cell as it was.", "Our list of phases has no other structure of this formula, so none was compared.", "The gap in r²SCAN+rVV10 is typically 20 to 30% too narrow, by our tests."], "values": {"formation_energy_eV_per_atom": -2.087, "energy_above_hull_meV_per_atom": 67, "cohesive_energy_eV_per_atom": 5.29, "band_gap_eV": 1.17, "gap_is_direct": false, "least_direct_gap_eV": 1.35, "density_g_per_cm3": 4.33, "volume_Å3_per_atom": 27.77, "magnetic_order": "none", "dimensions_of_bonding": 3, "is_polar": true, "nearest_neighbours_Å": {"La–P": 2.92, "La–S": 3.04, "Sr–S": 3.07}, "neighbours": {"Sr": "3 S at 3.07 Å and 3 P at 3.08 Å [SrS₃P₃ octahedron]", "La": "3 P at 2.92 Å and 3 S at 3.04 Å [LaP₃S₃ octahedron, angles 88 to 94°]", "P": "3 La at 2.92 Å and 3 Sr at 3.08 Å", "S": "3 La at 3.04 Å and 3 Sr at 3.07 Å"}, "lowest_mixture_of_other_formulas": [{"formula": "LaP", "space_group": "Fm-3m", "share_of_atoms": 0.5, "formation_energy_eV_per_atom": -1.819, "structure_is_from": "the Materials Project"}, {"formula": "SrS", "space_group": "Fm-3m", "share_of_atoms": 0.5, "formation_energy_eV_per_atom": -2.489, "structure_is_from": "the Materials Project"}], "energy_above_that_mixture_meV_per_atom": 67}, "structure": {"cell": {"a": 4.286, "c": 20.951}, "sites": [["Sr", "3a", 0, 0, 0], ["La", "3a", 0, 0, 0.4956], ["P", "3a", 0, 0, 0.7546], ["S", "3a", 0, 0, 0.2467]], "relaxed_in": "r²SCAN+rVV10", "before_relaxation": {"source": "a calculated one from the Alexandria database", "space_group": "R3m", "cell": {"a": 4.298, "c": 21.055}, "sites": [["Sr", "3a", 0, 0, 0], ["La", "3a", 0, 0, 0.4953], ["P", "3a", 0, 0, 0.7546], ["S", "3a", 0, 0, 0.2455]]}}, "notes_on_the_results": {"notes": ["Through its 3 P and 3 S, Sr shares edges with 6 Sr and 6 La, and corners with 6 La. Through its 3 P and 3 S, La shares edges with 6 Sr and 6 La, and corners with 6 Sr.", "The formation energy is relative to fcc Sr (ferromagnetic in r²SCAN+rVV10, unlike the real metal; the moments lower that metal by about 8 meV per Sr atom), double hcp La, black P (measured enthalpies usually start from red P or else from white P, which lies higher) and orthorhombic S₈.", "No moments survive from a start with parallel spins.", "The band gap is indirect, from Γ to the zone-boundary point k = (0, 0.5, 1). The least direct gap lies at the zone-boundary point k = (0, 0.5, 1). Here k is in the reciprocal axes of the conventional cell."]}, "run_times": {"relaxation_and_ground_state": ["The learned potential PET-MAD, first guess at the structure, which DFT may not use (4 atoms): 15 s on 4 vCPUs (AMD EPYC).", "r²SCAN+rVV10 single point, 2 runs (4 atoms): 7 s (108 k-points, spin-polarised) and 8 s (392 k-points) on 4 vCPUs (AMD EPYC).", "r²SCAN+rVV10 relaxation (4 atoms, 108 k-points, 5 steps): 9 s on 4 vCPUs (AMD EPYC).", "r²SCAN+rVV10 single point with band energies, 2 runs (4 atoms, 108 k-points): 5 s (bands at 8 k-points) and 8 s (bands at 68 k-points) on 4 vCPUs (AMD EPYC).", "Together these used 3.5 vCPU-minutes."]}}